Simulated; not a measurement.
{"formula": "YScZn3", "space_group": "C2/m", "property": "electric field gradients and quadrupole couplings", "method": {"name": "r²SCAN", "program": "dft", "known_error": "In our tests on 74 crystals, 83 quadrupole couplings of various elements lay typically 10% from the measured ones, and within 25% four times in five, though small ones can be far off."}, "notes": ["The gradients are for atoms at rest. Vzz is the tensor's principal value of largest size. A coupling is the size of eQVzz/h, for the isotope's tabulated quadrupole moment Q (Stone, IAEA, INDC(NDS)-0833, 2021). A site's number counts its element's sites in the structure's order."], "caution": "Some of these results are doubtful; see the notes after them.", "values": {"sites": {"Y": {"Vzz_1e21_V_per_m2": -2.94, "asymmetry": 0.46}, "Sc": {"Vzz_1e21_V_per_m2": -0.89, "asymmetry": 0.51, "Vzz_axis": "towards a neighbouring Zn", "isotope": "45Sc", "quadrupole_coupling_size_MHz": 4.72, "highest_NQR_line_MHz": 0.985}, "Zn1": {"Vzz_1e21_V_per_m2": 3.25, "asymmetry": 0.27, "isotope": "67Zn", "quadrupole_coupling_size_MHz": 9.6, "highest_NQR_line_MHz": 2.84}, "Zn2": {"Vzz_1e21_V_per_m2": 6.19, "asymmetry": 0.01, "isotope": "67Zn", "quadrupole_coupling_size_MHz": 18.3, "highest_NQR_line_MHz": 5.48}, "Zn3": {"Vzz_1e21_V_per_m2": 2.34, "asymmetry": 0.56, "isotope": "67Zn", "quadrupole_coupling_size_MHz": 6.89, "highest_NQR_line_MHz": 1.96}}}, "structure": {"cell": {"a": 17.163, "b": 4.304, "c": 5.435, "beta": 103.03}, "sites": [["Y", "4i", 0.0715, 0, 0.3038], ["Sc", "4i", 0.2764, 0, 0.3205], ["Zn", "4i", 0.1469, 0, 0.8569], ["Zn", "4i", 0.3241, 0, 0.8528], ["Zn", "4i", 0.4439, 0, 0.2418]], "relaxed_in": "r²SCAN", "starting_structure": "a calculated one from the Alexandria database"}, "ground_state": {"method": "r²SCAN", "program": "dft", "energy_above_hull_meV_per_atom": 89, "magnetic_order": "none"}, "notes_on_the_results": {"notes": ["At Y, Zn1, Zn2 and Zn3, a coarser mesh of k-points may change the gradient by up to a quarter, or by 0.04 × 10²¹ V/m² where it is small."]}, "run_times": {"this_property": ["r²SCAN single point with electric field gradients, 2 runs (10 atoms): 19 s (972 k-points) and 22 s (2,080 k-points) on 16 vCPUs (AMD EPYC)."]}}